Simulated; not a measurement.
{"material": "amorphous Ge₃₇Ti₂₈Al₂₄Si₁₁ oxide", "family": "optical oxide films and glasses", "design": {"base": "Ge", "second": "Ti", "second_percent": 28, "third": "Si", "third_percent": 11, "fourth": "Al", "fourth_percent": 24}, "nominal_atomic_percent": {"Al": 8.33, "Ge": 12.85, "O": 65.28, "Si": 3.82, "Ti": 9.72}, "method": "One cell of this glass, which learned potentials quenched from the melt and DFT then relaxed. One cell's values scatter about the glass's. Springs kept the hot anions from pairing. So fast a quench leaves more disorder than a real glass has, and the composition may really crystallise or unmix. VASP then calculated the cells in r²SCAN+rVV10 at one k-point, without spin. A cell counts as relaxed if no force is over 0.15 eV/Å. A learned potential proposes how the ions follow a strain or a field, and directions in which it slides are pinned. That can leave one cell's modulus a fifth too high. The moduli are Voigt's averages, an upper bound. Neighbours are counted within 1.32 times the cation's usual distance to its three nearest anions, and their means are over the cations. The mean bond length averages each kind of bond's median. The formation energy is from the elements' crystals and molecules, whose runs had their own cutoff and k-meshes, with no correction. The electrons' responses are plain r²SCAN's. The spectrum is of independent electrons on a finer mesh, with the empty bands raised by HSE06's shift. Tauc's line is fitted where α is 30,000 to 200,000 per cm, and no gap is given where it ends well below the cells' lowest transitions. The index is at 633 nm, from ε∞ in a finite field, with that spectrum's dispersion.", "check_against_measurements": {"summary": "Against measurements on dense films and bulk glasses of oxides and oxynitrides, this method's mean error, and its root-mean-square error in a change, were: density 1% low and 5% (45 cases); Young's modulus 18% low and 21% (29 cases); index 1% high and 3% (34 cases); dielectric constant κ 3% low and 37% (76 cases); Tauc gap 13% low and 23% (31 cases, and 1 with no value). Over amorphous materials of all sorts, they were 1% high and 2% for 50 bond lengths, and 1% high and 13% for 53 coordination numbers. No formation energy or thermal conductivity was compared.", "properties": {"density": {"bar": "met", "least_change_taken_as_resolved": "12%"}, "Young's modulus": {"bar": "missed, with an error in a change of 21% (23% among films), against a bar of 11% and 64% for predicting no change", "least_change_taken_as_resolved": "26%"}, "refractive index": {"bar": "missed, with an error in a change of 4.1% among films, against a bar of 3.5% and 19% for predicting no change", "least_change_taken_as_resolved": "7%"}, "dielectric constant κ": {"bar": "missed, with an error in a change of 37% (45% among films), against a bar of 15% and 90% for predicting no change", "least_change_taken_as_resolved": "57%"}, "Tauc gap": {"bar": "missed, with an error in a change of 23%, against a bar of 9% and 39% for predicting no change", "least_change_taken_as_resolved": "26%"}, "mean bond length": {"bar": "missed, with an error in a change of 2.7% among films, against a bar of 2% and 22% for predicting no change", "least_change_taken_as_resolved": "4%"}, "mean coordination number": {"bar": "missed, with an error in a change of 13% (15% among films), against a bar of 10% and 69% for predicting no change", "least_change_taken_as_resolved": "17%"}}}, "atoms_in_the_cell": {"Al": 8, "Ge": 13, "O": 66, "Si": 4, "Ti": 10}, "density_g_per_cm3": 3.728, "youngs_modulus_gpa": 90.525, "mean_coordination": 4.743, "mean_bond_length_angstrom": 1.826, "formation_energy_ev_per_atom": -2.599, "static_dielectric_constant": 10.675, "refractive_index": 1.868, "tauc_gap_ev": 4.466, "bulk_modulus_gpa": 70.6, "shear_modulus_gpa": 35.188, "electronic_dielectric_constant": 3.377, "hse06_gap_between_levels_at_gamma_ev": 4.078, "failures": [], "structure_from_the_learned_potential": {"cubic_cell_side_angstrom": 10.797, "positions_angstrom": {"Al": [[1.914, 2.439, 3.785], [8.15, 5.795, 1.138], [0.692, 10.147, 4.328], [2.21, 6.859, 9.884], [5.474, 10.77, 8.963], [1.24, 5.987, 7.639], [1.436, 5.533, 4.634], [8.76, 0.382, 0.22]], "Ge": [[5.137, 3.21, 2.813], [8.4, 8.712, 1.386], [3.949, 7.473, 5.602], [4.636, 2.586, 10.505], [6.263, 7.739, 7.459], [2.328, 5.054, 1.896], [9.543, 2.466, 8.783], [9.201, 6.514, 3.639], [8.624, 1.349, 5.142], [4.653, 5.287, 8.443], [0.322, 9.33, 10.687], [9.99, 1.717, 2.765], [7.797, 10.217, 6.694]], "O": [[3.765, 2.147, 3.583], [6.452, 8.945, 6.175], [1.891, 2.359, 7.828], [10.018, 0.365, 3.976], [0.713, 8.88, 3.127], [3.717, 0.061, 8.511], [4.947, 6.666, 6.922], [0.902, 4.492, 1.08], [9.338, 5.131, 0.112], [9.144, 0.65, 6.671], [5.098, 10.077, 10.639], [1.561, 7.726, 8.1], [1.321, 10.314, 8.08], [2.23, 0.264, 4.046], [8.787, 8.849, 7.19], [3.049, 8.706, 1.914], [9.847, 9.865, 1.046], [5.434, 6.505, 9.56], [8.365, 7.496, 4.822], [5.623, 1.762, 9.305], [5.602, 4.506, 4.052], [2.963, 5.752, 8.449], [1.618, 10.535, 10.702], [8.919, 1.586, 1.438], [9.134, 2.677, 4.066], [3.566, 0.388, 1.734], [3.02, 1.963, 10.302], [10.728, 3.207, 9.834], [3.144, 8.449, 9.81], [5.374, 2.369, 1.232], [5.054, 7.776, 4.301], [7.305, 2.499, 5.897], [8.247, 5.197, 2.929], [7.712, 7.432, 0.302], [0.829, 2.072, 2.458], [3.572, 8.955, 6.455], [2.031, 4.227, 3.58], [0.42, 9.34, 5.856], [6.658, 0.439, 7.663], [5.414, 3.989, 7.525], [6.524, 5.112, 1.033], [7.539, 9.881, 0.214], [8.232, 4.961, 5.664], [4.58, 4.275, 10.019], [5.204, 7.572, 1.038], [0.759, 5.721, 9.476], [2.958, 6.084, 0.494], [2.5, 6.58, 5.537], [7.286, 9.006, 2.728], [1.249, 4.633, 6.435], [5.887, 8.934, 8.68], [10.573, 5.955, 4.474], [6.697, 2.48, 3.324], [4.043, 4.474, 1.91], [9.362, 0.887, 9.477], [10.431, 6.753, 7.115], [10.205, 2.917, 7.223], [4.94, 10.464, 3.896], [0.998, 7.845, 0.63], [7.938, 3.161, 8.632], [1.133, 2.299, 5.309], [7.505, 6.604, 7.744], [10.24, 8.914, 9.315], [1.86, 6.524, 2.868], [7.507, 10.699, 4.936], [9.357, 7.284, 2.053]], "Si": [[0.929, 3.033, 6.689], [1.629, 7.994, 2.198], [3.672, 0.465, 3.33], [0.012, 4.677, 10.532]], "Ti": [[4.968, 5.741, 0.567], [3.381, 9.836, 0.553], [2.763, 9.192, 8.057], [6.089, 8.351, 10.553], [8.739, 6.492, 6.377], [2.177, 1.027, 8.997], [10.664, 8.734, 7.434], [6.252, 9.233, 4.187], [7.318, 3.959, 4.281], [6.6, 2.573, 7.63]]}}, "structure_relaxed_by_dft": {"cubic_cell_side_angstrom": 10.773, "positions_angstrom": {"Al": [[1.922, 2.424, 3.777], [8.116, 5.75, 1.131], [0.68, 10.118, 4.332], [2.194, 6.852, 9.871], [5.438, 10.766, 8.927], [1.245, 5.979, 7.625], [1.454, 5.524, 4.62], [8.726, 0.383, 0.218]], "Ge": [[5.143, 3.184, 2.786], [8.4, 8.68, 1.396], [3.959, 7.475, 5.599], [4.614, 2.609, 10.471], [6.306, 7.738, 7.445], [2.325, 5.026, 1.893], [9.505, 2.44, 8.737], [9.203, 6.494, 3.638], [8.615, 1.347, 5.106], [4.651, 5.313, 8.401], [0.32, 9.312, 10.672], [9.986, 1.725, 2.732], [7.77, 10.225, 6.682]], "O": [[3.763, 2.137, 3.573], [6.436, 8.938, 6.151], [1.905, 2.373, 7.812], [9.998, 0.368, 3.95], [0.707, 8.848, 3.139], [3.665, 0.071, 8.546], [4.963, 6.672, 6.919], [0.895, 4.466, 1.077], [9.306, 5.087, 0.105], [9.134, 0.677, 6.656], [5.101, 10.072, 10.609], [1.532, 7.726, 8.099], [1.266, 10.324, 8.089], [2.221, 0.252, 4.044], [8.725, 8.863, 7.251], [3.043, 8.688, 1.912], [9.827, 9.86, 1.059], [5.443, 6.516, 9.538], [8.353, 7.427, 4.861], [5.571, 1.78, 9.248], [5.602, 4.473, 4.042], [2.957, 5.782, 8.424], [1.607, 10.525, 10.698], [8.911, 1.617, 1.402], [9.136, 2.689, 4.038], [3.563, 0.396, 1.723], [2.984, 1.991, 10.313], [10.701, 3.156, 9.812], [3.126, 8.444, 9.784], [5.388, 2.351, 1.201], [5.061, 7.762, 4.289], [7.271, 2.472, 5.855], [8.234, 5.184, 2.924], [7.696, 7.394, 0.327], [0.86, 2.051, 2.433], [3.555, 8.956, 6.453], [2.037, 4.208, 3.574], [0.389, 9.322, 5.861], [6.612, 0.469, 7.623], [5.38, 4.0, 7.465], [6.49, 5.072, 1.053], [7.521, 9.849, 0.225], [8.253, 4.852, 5.663], [4.569, 4.295, 9.973], [5.181, 7.576, 1.017], [0.761, 5.682, 9.454], [2.955, 6.072, 0.497], [2.511, 6.578, 5.524], [7.297, 8.977, 2.741], [1.268, 4.633, 6.414], [5.916, 8.941, 8.662], [10.551, 5.908, 4.502], [6.706, 2.443, 3.297], [4.038, 4.444, 1.885], [9.312, 0.859, 9.434], [10.408, 6.738, 7.116], [10.186, 2.953, 7.205], [4.936, 10.454, 3.896], [1.001, 7.817, 0.628], [7.898, 3.145, 8.59], [1.129, 2.284, 5.295], [7.507, 6.545, 7.718], [10.181, 8.846, 9.33], [1.848, 6.499, 2.867], [7.505, 10.669, 4.909], [9.372, 7.268, 2.06]], "Si": [[0.938, 3.036, 6.67], [1.626, 7.973, 2.199], [3.662, 0.46, 3.323], [0.008, 4.637, 10.501]], "Ti": [[4.956, 5.75, 0.557], [3.382, 9.823, 0.543], [2.714, 9.199, 8.04], [6.101, 8.359, 10.527], [8.744, 6.378, 6.368], [2.124, 1.06, 9.02], [10.596, 8.723, 7.444], [6.246, 9.227, 4.176], [7.314, 3.922, 4.259], [6.552, 2.582, 7.579]]}}, "run_times": ["melt and quench on the learned potential PET-MAD-S 1.6 (with VASP's single points, to correct its pressure), 6 runs (98 to 103 atoms): 4,413 to 7,208 s each on 4 vCPUs (AMD EPYC, Intel Xeon).", "r²SCAN+rVV10 relaxation in VASP, 6 runs (98 to 103 atoms): 568 to 3,091 s each on 16 vCPUs (AMD EPYC, Intel Xeon).", "r²SCAN response to a field in VASP, 4 runs (98 to 103 atoms): 1,220 to 2,382 s each on 16 vCPUs (AMD EPYC, Intel Xeon).", "r²SCAN+rVV10 force constants in VASP, 4 runs (98 to 103 atoms): 958 to 1,509 s each on 16 vCPUs (AMD EPYC, Intel Xeon).", "r²SCAN+rVV10 elastic constants in VASP, 6 runs (98 to 103 atoms): 1,723 to 3,247 s each on 16 vCPUs (AMD EPYC, Intel Xeon).", "HSE06 levels in VASP, 4 runs (98 to 103 atoms): 237 to 307 s each on 16 vCPUs (AMD EPYC).", "r²SCAN optical spectrum in VASP, 4 runs (98 to 103 atoms): 677 to 1,029 s each on 16 vCPUs (AMD EPYC, Intel Xeon).", "r²SCAN response to a field in VASP (again, by damped steps, as the Born charges had missed their sum rule) (103 atoms): 2,411 s on 16 vCPUs (AMD EPYC)."]}